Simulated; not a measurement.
{"formula": "CdZnGeSe4", "space_group": "I-4", "property": "refractive index and optical absorption", "method": {"name": "r²SCAN+rVV10 by independent particles, moved to HSE06's gap, without excitons, local fields, phonons or spin–orbit coupling", "program": "dft", "known_error": "In our tests on 54 crystals with direct gaps over 1.2 eV, it missed the refractive index measured below the gap by 3% on average, while Abbe numbers were about a quarter too high, and absorption near the edge was often only half the measured."}, "notes": ["The onsets share the error of HSE06's gap. In our tests on 150 semiconductors to which it gave 1 to 4 eV, HSE06 missed the measured gap by 0.3 eV on average, and was up to about 1 eV too narrow in ionic ones.", "The remaining notes are on the crystal's structure and ground state.", "The gap in r²SCAN+rVV10 is typically 20 to 30% too narrow, by our tests."], "caution": "Some of these results are doubtful; see the notes after them.", "values": {"refractive_index_at_long_wavelengths": 2.64, "electronic_permittivity": 6.98, "refractive_index_at_589_nm": 2.97, "refractive_index_at_589_nm_by_polarisation": {"across c": 2.97, "along c": 2.99}, "birefringence_at_long_wavelengths": 0.015, "birefringence_at_589_nm": 0.021, "abbe_number": null, "onset_of_direct_absorption_at_1_per_μm_eV": 1.92, "onset_above_band_gap_eV": 0.06, "onset_of_direct_absorption_at_10_per_μm_eV": 2.69, "direct_absorption_at_589_nm_per_μm": 2.2, "efficiency_of_an_ideal_solar_cell_0.5_μm_thick_by_direct_absorption_percent": 23.2}, "structure": {"cell": {"a": 5.507, "c": 11.579}, "sites": [["Cd", "2a", 0, 0, 0], ["Zn", "2c", 0, 0.5, 0.25], ["Ge", "2d", 0, 0.5, 0.75], ["Se", "8g", 0.2109, 0.2279, 0.626]], "relaxed_in": "r²SCAN+rVV10", "starting_structure": "a calculated one, made by putting other elements into a structure from the Materials Project or the Crystallography Open Database and relaxing it with the learned potential PET-OMat"}, "ground_state": {"method": "r²SCAN+rVV10", "program": "dft", "energy_above_hull_meV_per_atom": 20, "magnetic_order": "none"}, "notes_on_the_results": {"notes": ["Every transition is moved up by 0.54 eV, which makes the least direct gap 1.86 eV, as in HSE06. That is also its band gap.", "The transition across r²SCAN+rVV10's least direct gap, at Γ, is allowed: its Kane energy 2|p|²/m is 4.31 eV, as a mean over polarisations (6.5 across c and 0.00 along c). That is summed over the 2 transitions within about 0.03 eV of the lowest.", "Some polarisation reaches 1 per μm at 1.89 eV, and at 2.14 eV all of them do, a spread of 0.25 eV. By axis, it is first reached at 1.89 eV across c and 2.14 eV along c.", "Up to 9 eV, the mean ε₂, smoothed by 0.1 eV, has a peak of 11 at 5.7 eV.", "Light of 589 nm lies above the direct gap, so the index there is the real part of a complex one, which we haven't tested and which can change fast with the wavelength. The mean index rises by 0.1616 from 656 to 486 nm, for an Abbe number of 12.2, which doesn't count, since the crystal absorbs at or near those wavelengths.", "Sunlight (AM1.5G) offers 18.0 mA/cm² above the band gap of 1.86 eV, of which a film 500 nm thick on a mirror, with no reflection at its front, absorbs 16.2. With only the radiative loss of a perfect absorber with that gap, a film's efficiency would be 23.2%.", "Spin–orbit coupling, which is left out, narrows the least direct gap by 0.14 eV, and may move the onsets by as much."]}, "run_times": {"this_property": ["HSE06 single point with band energies (7 atoms, 75 k-points, bands at 2 k-points): 16 s on 16 vCPUs (Intel Xeon).", "r²SCAN+rVV10 single point with independent-particle optics (7 atoms, 5×5×5 k-mesh, 88 bands, k·p interpolation between the k-points): 20 s on 4 vCPUs (AMD EPYC).", "r²SCAN+rVV10 single point with independent-particle optics (7 atoms, 5×5×5 k-mesh, 1 k-point for the optics, 12 empty bands): 20 s on 4 vCPUs (AMD EPYC).", "Together these used 6.9 vCPU-minutes."]}}